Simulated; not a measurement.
{"formula": "Sr3(PO4)2", "space_group": "R-3m", "property": "doping limits", "method": {"name": "r²SCAN supercells of the charged native defects, at one k-point, corrected for their size, and set against HSE06's band edges", "program": "VASP 6.6.1, with our DFT code for the band edges and the permittivity, and pydefect 0.10.1 for the correction", "known_error": "Where two crystals' limits differed by 0.75 eV or more, the one with the lower value had reached the higher measured carrier density in 26 of 26 p-type pairs, mostly against three oxides, and 36 of 47 n-type ones, and in wide gaps the limits can be too hopeful by 0.7 eV or more."}, "notes": ["The limits are from vacancies of Sr, P and O; the vacancy of a whole PO₄ ion; interstitial Sr, P and O; the antisites O on Sr, O on P, Sr on O, P on O and P on Sr. Net charges are in brackets, with any spin. With its electrons paired, each is taken at its usual charges, or, if it has none, at growing charges of both signs, up to one that is too great for it, and beyond 4 only as far as its ions' full charges lead. Unpaired electrons are tried where one of those states has a level for them. A listed state needn't be the defect's stable one anywhere in the gap, and at a high charge may include carriers that the host traps beside it. No molecular ion was calculated as an interstitial. The supercell has 78 atoms, and its images lie 10.6 Å apart. There, at one mean-value k-point, away from Γ, VASP relaxed 102 defect structures with PBEsol, and then, with r²SCAN, each defect's best at each charge that it held. A relaxation stops, often at its first step in the second functional, once it is predicted to gain under 4 meV more in the first or 8 meV in the second, and that gain is counted. One that runs out of steps may have up to 50 meV left. The size correction (after Kumagai and Oba) uses a static permittivity of 8.3 to 19.8 by axis.", "A limit is the Fermi level at which the first of these native defects costs nothing, and says nothing of whether a dopant dissolves or is shallow.", "The remaining notes are on the crystal's structure and ground state.", "The gap in r²SCAN is typically 20 to 30% too narrow, by our tests."], "caution": "Some of these results are doubtful; see the notes after them.", "values": {"host_band_gap_eV": 7.44, "p_type_limit_above_valence_band_eV": 1.01, "n_type_limit_below_conduction_band_eV": 2.21, "growth_for_these_limits": "the best for each doping", "are_only_lower_bounds": true}, "structure": {"cell": {"a": 5.391, "c": 19.821}, "sites": [["Sr", "3a", 0, 0, 0], ["Sr", "6c", 0, 0, 0.2066], ["P", "6c", 0, 0, 0.4067], ["O", "6c", 0, 0, 0.3294], ["O", "18h", 0.156, 0.844, 0.5668]], "relaxed_in": "r²SCAN", "starting_structure": "a measured one from the Crystallography Open Database"}, "ground_state": {"method": "r²SCAN", "program": "our DFT code", "energy_above_hull_meV_per_atom": 0, "magnetic_order": "none"}, "notes_on_the_results": {"notes": ["Aligned by the mean electrostatic potential, HSE06's valence-band top lies 0.83 eV below r²SCAN's, and its conduction-band bottom 0.17 eV above r²SCAN's, whose gap is 6.44 eV with the supercell's settings. The chemical potentials are bounded by the crystal's competing phases, calculated in our DFT code with r²SCAN at 0 K, and by O₂ at 1000 K and 1 bar, with free energies from CODATA and the NIST-JANAF tables. Any lower form of its own formula is ignored.", "p-type limit: 1.01 eV, counted from the valence-band top into the gap. With the Fermi level there, the O vacancy (2+) costs nothing. This is in the growth that favours p-type doping most, with chemical potentials, counted from the elements at 0 K, of −6.75 eV for Sr, −6.03 eV for P and −1.10 eV for O, in equilibrium with O₂ gas at 1000 K and 1 bar and solid Sr₂P₂O₇ from the Materials Project.", "In that growth, with the Fermi level at the valence-band top, the formation energies, in the order in which the donors would pin it, are −2.02 eV for the O vacancy (2+), −2.94 eV for the PO₄ vacancy (3+), −1.06 eV for Sr on O (4+), 2.74 eV for P on O (5+), 2.81 eV for P on Sr (4+, spin 1/2), 2.25 eV for P on Sr (3+), 1.54 eV for the PO₄ vacancy (2+, spin 1/2), 4.32 eV for P on O (4+, spin 1/2), 3.75 eV for Sr on O (3+, spin 1/2), 2.77 eV for interstitial Sr (2+), 1.45 eV for the O vacancy (+, spin 1/2), 4.73 eV for P on O (3+), 5.13 eV for P on Sr (2+, spin 1/2), 5.20 eV for O on P (2+, spin 1/2), 6.25 eV for Sr on O (2+), 6.55 eV for P on O (2+, spin 1/2), 6.65 eV for O on P (+), 8.73 eV for interstitial Sr (+, spin 1/2), 8.97 eV for P on O (+) and 11.54 eV for Sr on O (+, spin 1/2). Where a defect costs more at a greater charge, by these energies it never takes that charge with the Fermi level in the gap. For interstitial P (5+) and a lower form of P on O (5+) there is only a rough estimate from PBEsol, by which each would pin the Fermi level later. Around the O vacancy (2+), its nearest P (at first 1.55 Å away) moves about 0.8 Å outwards.", "n-type limit: 2.21 eV, counted from the conduction-band bottom into the gap. With the Fermi level there, the Sr vacancy (2−) costs nothing. This is in the growth that favours n-type doping most, with chemical potentials, counted from the elements at 0 K, of −1.64 eV for Sr, −0.86 eV for P and −4.31 eV for O, in equilibrium with solid SrO from the Materials Project and solid SrP from the Materials Project.", "In that growth, with the Fermi level at the conduction-band bottom, the formation energies, in the order in which the acceptors would pin it, are −4.43 eV for the Sr vacancy (2−), −4.84 eV for O on Sr (4−), −5.68 eV for the P vacancy (5−), −1.59 eV for interstitial O (2−), −2.09 eV for O on Sr (3−, spin 1/2), −1.78 eV for the P vacancy (4−, spin 1/2), −0.42 eV for P on O (3−), −0.05 eV for P on O (−), 0.25 eV for O on P (5−), 0.16 eV for P on O (2−, spin 1/2), 2.72 eV for O on P (4−, spin 1/2), 2.44 eV for O on Sr (2−), 5.82 eV for O on P (3−), 8.01 eV for Sr on O (4−), 2.51 eV for interstitial O (−, spin 1/2), 7.79 eV for Sr on O (3−, spin 1/2), 8.99 eV for O on P (2−, spin 1/2), 9.43 eV for Sr on O (2−), 7.97 eV for O on Sr (−, spin 1/2), 9.84 eV for Sr on O (−, spin 1/2) and 13.77 eV for O on P (−). Where a defect costs more at a greater charge, by these energies it never takes that charge with the Fermi level in the gap. For O on P (7−), a lower form of Sr on O (4−) and Sr on O (5−) there is only a rough estimate from PBEsol, by which each would pin the Fermi level later. Around the Sr vacancy (2−), its 10 nearest O (at first 2.44 to 2.75 Å away) move about 0.1 Å outwards.", "HSE06 often falls short in a gap this wide. DD-RSH-CAM, a hybrid whose exact exchange follows the crystal's screening in r²SCAN, puts the band edges 9.6 eV apart, by our DFT code and without spin–orbit coupling. In oxides that is often 0.5 eV or more too wide. With its edges in place of HSE06's, the same defects would give a p-type limit of 2.52 eV and an n-type limit of 2.84 eV. That can't be trusted across so large a difference, but the limits from HSE06 are probably too hopeful.", "O on Sr (2+), O on Sr (+), O on P (3+), P on O (7+) and P on O (6+) are left out, since each doesn't hold that charge here, and takes electrons from the valence band or from distant atoms. Whether a defect holds a charge was tested only in PBEsol or r²SCAN, so a state that is left out might be held with the Fermi level between r²SCAN's band edge and HSE06's. One of the runs for O on P (−) gave no usable energy, so a cheaper form may have been missed. A hole or an electron in a wide orbital that is made of a band's own states is taken to move with that band's edge from r²SCAN to HSE06. The formation energies above include that change, which is 0.83 eV for P on Sr (4+, spin 1/2)."]}, "run_times": {"this_property": ["Our DFT code, r²SCAN single point (13 atoms, 108 k-points): 6 s on 4 vCPUs (AMD EPYC).", "Our DFT code, HSE06 single point with band energies (13 atoms, 36 k-points, bands at 3 k-points): 30 s on 16 vCPUs (AMD EPYC).", "Our DFT code, r²SCAN single point with band energies (13 atoms, 128 k-points, bands at 4 k-points): 10 s on 4 vCPUs (AMD EPYC).", "Our DFT code, r²SCAN DFPT Γ-point phonons, permittivity and Born charges with their ground state (13 atoms, 108 k-points, further k-points of its own for the field's response): 18 s on 16 vCPUs (AMD EPYC).", "pydefect, finite-size charge corrections, 142 runs: 2 to 5 s each on 4 vCPUs, summing to 6.1 min.", "Our DFT code, r²SCAN DFPT permittivity and Born charges with their ground state (13 atoms, 108 k-points, further k-points of its own for the field's response): 9 s on 16 vCPUs (AMD EPYC).", "Our DFT code, RPA@r²SCAN dielectric matrix at one q-point with its ground state (13 atoms, 4 k-points, 694 empty bands, 150 eV screening cutoff): 8 s on 16 vCPUs (AMD EPYC).", "Our DFT code, DD-RSH-CAM single point (13 atoms, 36 k-points): 19 s on 16 vCPUs (AMD EPYC).", "Our DFT code, DD-RSH-CAM's screened stand-in single point with band energies (13 atoms, 36 k-points, bands at 3 k-points): 21 s on 16 vCPUs (AMD EPYC).", "Its runs, timed or not, include those on the perfect crystal, and any on an element, but not those behind its hull of competing phases."]}}